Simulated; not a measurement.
{"formula": "AgAlSeS", "space_group": "Cc", "property": "electronic permittivity and Born charges", "method": {"name": "HSE06 perturbation theory, with the ions held, on the structure from r²SCAN", "program": "dft", "known_error": "In our tests of HSE06 on 19 crystals without moments, the electronic permittivity was typically 2% from the measured one, and at worst 35% too low."}, "notes": ["The indices and the reflectance, at normal incidence, hold well below the gap and above the vibrations, and the polarisability is by Clausius and Mossotti's relation. A single permittivity is a mean over directions, and the single index and the reflectance follow from the mean electronic permittivity. The principal indices are listed lowest first, and the birefringence is their spread.", "Tensors have x along a and y in the plane of a and b, and a Born tensor is that of the atom at its site's listed position, with a row for each direction of the field.", "The structure's stability wasn't tested in HSE06.", "The remaining notes are on the crystal's structure and ground state.", "r²SCAN puts Cu's and Ag's filled d levels too high, so such a compound's gap is typically 0.6 to 1.1 eV too narrow, and can close."], "structure": {"cell": {"a": 8.291, "b": 8.303, "c": 6.678, "beta": 127.37}, "sites": [["Ag", "4a", 0, 0.1411, 0], ["Al", "4a", 0.0155, 0.3801, 0.5005], ["Se", "4a", 0.1541, 0.1401, 0.7466], ["S", "4a", 0.1167, 0.4012, 0.2538]], "relaxed_in": "r²SCAN", "starting_structure": "a calculated one, made by putting other elements into a structure from the Materials Project or the Crystallography Open Database and relaxing it with the learned potential PET-OMat"}, "values": {"electronic_permittivity": 5.42, "refractive_index": 2.33, "principal_refractive_indices": [2.281, 2.351, 2.354], "birefringence": 0.073, "reflectance_below_the_gap": 0.159, "electronic_polarisability_Å3_per_formula_unit": 13.0, "electronic_permittivity_tensor": [[5.52, 0, 0.09], [0, 5.53, 0], [0.09, 0, 5.23]], "born_charges_e": [{"site": "Ag", "mean": 1.1, "tensor": [[1.19, 0.04, -0.01], [-0.05, 1.19, -0.04], [-0.01, -0.03, 0.93]]}, {"site": "Al", "mean": 2.62, "tensor": [[2.59, -0.1, 0.04], [0.1, 2.6, 0], [0.03, -0.06, 2.66]]}, {"site": "Se", "mean": -1.74, "tensor": [[-1.79, 0.18, -0.48], [0.13, -1.78, 0.42], [-0.41, 0.33, -1.65]]}, {"site": "S", "mean": -1.98, "tensor": [[-2.0, -0.14, 0.45], [-0.2, -2.01, 0.52], [0.39, 0.48, -1.94]]}]}, "ground_state": {"method": "r²SCAN", "program": "dft", "energy_above_hull_meV_per_atom": 4, "magnetic_order": "none"}, "run_times": {"this_property": ["HSE06 single point (8 atoms, 3×3×3 k-mesh): 15 s on 16 vCPUs (AMD EPYC).", "HSE06 DFPT permittivity and Born charges with their ground state (8 atoms, 3×3×3 k-mesh, 4×4×4 k-mesh for the field's response in a reduced basis, 2×2×2 k-mesh for the exact exchange in that response): 7.0 min on 32 vCPUs (AMD EPYC).", "Together these used 3.8 vCPU-hours."]}}